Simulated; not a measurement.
{"formula": "MnRuAs6", "space_group": "C2/m", "property": "magnetic ground state among collinear orders", "method": {"name": "r²SCAN", "program": "dft", "known_error": "On metals of V to Ni other than oxides and halides in our tests, it told rightly whether a magnet has a net moment or is an antiferromagnet in 82 of 96, made strong magnets' net moments 14% too large on average, and gave moments to 13 of 22 that have no magnetic order. Its competing phases and elements may have used any of our builds. Put on one zero, their energies agreed within 0.13 meV per atom in nine of ten, but about one magnetic run in fifty ended in another state."}, "notes": ["The moments are spins alone, and a site's is that within a sphere whose radius is about 0.4 of its atom's shortest bond.", "A label such as As1 counts that element's sites, in the structure's order.", "Moments that are too large can reverse the polarisation's sign, as they do in iron.", "In our tests r²SCAN made most magnetic metals' net moments too large, a few by over half. A weak moment can be several times too large, and even a large one may not be real."], "caution": "Some of these results are doubtful; see the notes after them.", "structure": {"cell": {"a": 12.097, "b": 8.551, "c": 8.574, "beta": 134.88}, "sites": [["Mn", "4e", 0.25, 0.25, 0], ["Ru", "4f", 0.25, 0.25, 0.5], ["As", "4i", 0.1428, 0, 0.7867], ["As", "4i", 0.1594, 0, 0.5145], ["As", "8j", 0.0049, 0.355, 0.355], ["As", "8j", 0.1444, 0.1503, 0.15]], "relaxed_in": "r²SCAN", "starting_structure": "a calculated one from the Alexandria database"}, "values": {"magnetic_order": "ferromagnetic", "kind_of_order_is_decided_in_this_method": false, "net_moment_μB_per_formula_unit": 3.01, "magnetisation_T": 0.22, "site_moments_μB": {"Mn": 3.22, "Ru": -0.08, "As1": -0.11, "As3": -0.04, "As4": -0.04}, "spin_polarisation_at_fermi_level_percent": -49, "list_of_orders": [{"order": "parallel spins", "energy_meV_per_magnetic_atom": 0}, {"order": "spins opposed in none of the Mn–Mn pairs at 4.28 Å, all at 6.05 Å and all at 6.08 Å", "energy_meV_per_magnetic_atom": 0.9}, {"order": "spins opposed in none of the Mn–Mn pairs at 4.28 Å, all at 6.05 Å and none at 6.08 Å", "energy_meV_per_magnetic_atom": 6.2}, {"order": "spins opposed in none of the Mn–Mn pairs at 4.28 Å, none at 6.05 Å and all at 6.08 Å", "energy_meV_per_magnetic_atom": 8.1}, {"order": "spins opposed in all of the Mn–Mn pairs at 4.28 Å, none at 6.05 Å and none at 6.08 Å", "energy_meV_per_magnetic_atom": 24}]}, "ground_state": {"method": "r²SCAN", "program": "dft", "energy_above_hull_meV_per_atom": 21}, "notes_on_the_results": {"notes": ["By their coarse meshes of k-points, the list's energies can be several meV off.", "The polarisation is averaged over about 0.1 eV, and is negative since it favours the minority spin.", "The magnetic order is undecided, since the lowest states are too close to rank with confidence. One of them has opposed spins and no net moment, and the values are for another.", "This is the lowest state found from ten collinear starts. The list's distances and energies, per Mn, are from rougher runs with fewer k-points, on the structure relaxed from parallel spins. With the full k-points, and relaxed only where that promised a gain, the best other state lies 2.0 meV per Mn higher. The list leaves out further states, from +16.1 up."]}}